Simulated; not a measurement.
{"formula": "C8H9NO3", "space_group": "P-1", "property": "band gap under pressure", "method": {"name": "r²SCAN+rVV10, from cells of slightly less and more volume with the shape and atoms relaxed, at 0 K", "program": "dft", "known_error": "In our tests of r²SCAN on nine mostly stiff crystals without moments, the gap's dE/d ln V was on average 1.0 eV from the measured one and its dE/dP 7 meV per GPa, though a soft crystal's error per GPa can be many times that."}, "notes": ["Its molecules, chains or layers are only weakly bound to one another, so the modulus, and any slope per GPa, is rough.", "The remaining notes are on the crystal's structure and ground state.", "In a crystal of molecules, the gap in r²SCAN+rVV10 was typically 35 to 45% narrower than by G₀W₀ in our tests."], "caution": "Some of these results are doubtful; see the notes after them.", "values": {"gap_slope_with_pressure_meV_per_GPa": -18.9, "gap_slope_with_log_volume_eV": 0.26, "least_direct_gap_slope_with_log_volume_eV": 0.08, "hydrostatic_bulk_modulus_GPa": 13.7}, "structure": {"cell": {"a": 6.997, "b": 7.274, "c": 7.712, "alpha": 98.72, "beta": 97.81, "gamma": 109.29}, "sites": [["C", "2i", 0.0125, 0.2206, 0.2695], ["C", "2i", 0.0377, 0.7174, 0.8813], ["C", "2i", 0.0809, 0.2836, 0.9842], ["C", "2i", 0.0894, 0.7813, 0.575], ["C", "2i", 0.246, 0.222, 1.0052], ["C", "2i", 0.2912, 0.1449, 0.1611], ["C", "2i", 0.4128, 0.3367, 0.7612], ["C", "2i", 0.437, 0.6953, 0.3507], ["H", "2i", 0.0171, 0.3266, 0.5418], ["H", "2i", 0.042, 0.3328, 0.8634], ["H", "2i", 0.1343, 0.9276, 0.5396], ["H", "2i", 0.1685, 0.669, 0.8946], ["H", "2i", 0.2261, 0.7435, 0.6073], ["H", "2i", 0.3831, 0.5697, 0.415], ["H", "2i", 0.3075, 0.7174, 0.2725], ["H", "2i", 0.4582, 0.1277, 0.8964], ["H", "2i", 0.4849, 0.1706, 0.5441], ["O", "2i", 0.1725, 0.1534, 0.2883], ["O", "2i", 0.3277, 0.4574, 0.7416], ["O", "2i", 0.4221, 0.0703, 0.1886], ["N", "2i", 0.3757, 0.2188, 0.8843]], "relaxed_in": "r²SCAN+rVV10", "starting_structure": "a measured one from the Crystallography Open Database"}, "ground_state": {"method": "r²SCAN+rVV10", "program": "dft", "energy_above_hull_meV_per_atom": 186, "band_gap_eV": 2.71, "magnetic_order": "none"}, "notes_on_the_results": {"notes": ["With 2% less and more volume (steps of 0.02 in ln V), and the shape and atoms relaxed, the pressure changes by +0.30 and −0.25 GPa, which is a bulk modulus of 13.7 GPa. Each 1% of volume changes a by 0.13%, b by 0.31% and c by 0.45%, and the angles too.", "The r²SCAN+rVV10 gap changes by −5 meV when squeezed and by +6 meV when stretched, so dE/d ln V is 0.26 eV and dE/dP is −18.9 meV per GPa.", "The least direct gap changes by 0 meV when squeezed and by +3 meV when stretched, so its dE/d ln V is 0.08 eV and its dE/dP is −6.1 meV per GPa. The two sides differ, so that slope is rough.", "A slope of under 1 eV in the volume is within the method's error, so even its sign is unsure.", "The remaining notes are on the crystal's structure and ground state.", "Its volume ends 6% smaller than in the measured structure from which it began. The calculation leaves out thermal and zero-point expansion."]}, "run_times": {"this_property": ["r²SCAN+rVV10 relaxation in a fixed cell, 11 runs (42 atoms, 120 k-points): from 19 s (1 step) to 5.2 min (11 steps) on 16 vCPUs, summing to 14 min.", "r²SCAN+rVV10 single point with band energies, 3 runs (42 atoms, 36 k-points): from 6 s (bands at 76 k-points) to 17 s (bands at 77 k-points) on 16 vCPUs, summing to 36 s.", "Together these used 4.0 vCPU-hours."]}}